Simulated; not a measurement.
{"conductor": "RuAl (CsCl type)", "boundary": "Σ19 (116)[1-10] symmetric tilt boundary", "disorientation_deg": 26.5, "series": ["The resistance of grain boundaries in RuAl (CsCl type): symmetric tilt about [1-10]", "The resistance of the Σ19 (116)[1-10] symmetric tilt boundary in cubic conductors"], "method": "Landauer transmission at zero bias between two semi-infinite perfect crystals, from plane-wave PAW DFT in our DFT code, in r²SCAN, PBEsol and LDA, all on one structure. The junction's potential comes from a slab of 200 atoms, with about 15 Å or more of each crystal, k-points that span 57 Å or more, Fermi–Dirac occupations at 300 K and no search for lower electronic states. Each crystal's potential comes from a bulk run of its own. The plane waves fade out smoothly around 450 eV in r²SCAN, 360 eV in PBEsol and 450 eV in LDA. The conductance per area, G, is averaged over the electrons' energies at 300 K, with the atoms at rest, and is summed over 237 inequivalent k-points in r²SCAN, which the program refined. With G₁ and G₂ the perfect crystals' ballistic conductances, the specific resistance is 1/G − (1/G₁ + 1/G₂)/2, a formula that takes the arriving electrons' directions to be randomised. G is both spins' sum, as if they mixed freely in the crystals. 1 fΩ m² is 10⁻¹⁵ Ω m². In r²SCAN, PBEsol and LDA we left out the program's second self-consistent run, at 300 K and on refined k-points.", "structure_found_by": "The clean boundary is flat, ordered and at 0 K. 1,049 trials on interatomic potentials, ranked by the learned potential PET-MAD, proposed its forms, at the crystal's own composition. r²SCAN relaxed the best in a periodic bicrystal, whose boundaries are about 12 Å apart, and this is the lowest that ended soundly, or the simplest that ties with it. It was then set between two perfect crystals at r²SCAN's lattice, which were held at the offset of that bicrystal's grains, and r²SCAN relaxed the 19 Å between them again, in a slab with about 7 Å or more of each.", "tests": "On 15 ordered grain boundaries in 11 conductors, 25 Å of each crystal in the slab changed the resistance by at most 0.5%. Relaxing a region about 10 Å thicker around each of those boundaries changed its resistance by at most 2%. As a second code, SIESTA with TBtrans repeated 200 of our smaller ordered boundaries in PBEsol, on the same structures and by the same formula. Of those, 95 had a guest, and 183 were drawn at random. It gave no result on 2 more. Our DFT code's whole resistance differed from SIESTA's by a median 1.3%, and by at most 20%.", "lab_check": "We found no usable measurement of the resistance of a boundary or fault in such a compound. On elemental metals' clean boundaries this method missed its lab check, as in earlier studies, since real polycrystals resisted up to several times as much.", "doubts": ["Some of these results are doubtful; see the notes after them."], "results": {"r²SCAN": {"specific_resistance_fOhm_m2": 0.7, "conductance_per_fOhm_m2": 0.6779, "perfect_crystal's_ballistic_conductance_per_fOhm_m2": 1.29, "percent_of_channels_reflected": 47.5, "specific_resistance_by_spin_fOhm_m2": {"up": 1.4, "down": 1.4}, "program's_estimate_of_the_k_sum's_error_in_the_conductance_percent": 0.8}, "PBEsol": {"specific_resistance_fOhm_m2": 0.585, "conductance_per_fOhm_m2": 0.7378, "perfect_crystal's_ballistic_conductance_per_fOhm_m2": 1.3, "percent_of_channels_reflected": 43.1, "specific_resistance_by_spin_fOhm_m2": {"up": 1.17, "down": 1.17}, "program's_estimate_of_the_k_sum's_error_in_the_conductance_percent": 0.8}, "LDA": {"specific_resistance_fOhm_m2": 0.582, "conductance_per_fOhm_m2": 0.7394, "perfect_crystal's_ballistic_conductance_per_fOhm_m2": 1.3, "percent_of_channels_reflected": 43.0, "specific_resistance_by_spin_fOhm_m2": {"up": 1.16, "down": 1.16}, "program's_estimate_of_the_k_sum's_error_in_the_conductance_percent": 0.8}}, "range_across_methods_as_percent_of_their_mean": 19.0, "resistivity_that_one_such_boundary_across_a_line_every_10_nm_would_add_uOhm_cm": {"r²SCAN": 7.0, "PBEsol": 5.85, "LDA": 5.82}, "copper_calculated_likewise": {"boundary": "Σ5 (210)[001] symmetric tilt boundary", "specific_resistance_fOhm_m2": {"r²SCAN": 0.142, "PBEsol": 0.14, "LAK": 0.146}, "this_boundary's_over_that": {"r²SCAN": 4.9, "PBEsol": 4.2}}, "the_boundary": {"about": "In r²SCAN, for the clean boundary in the periodic bicrystal. A bond joins unlike atoms within 3.23 Å. An atom is disturbed if its neighbours lie, as a root mean square, over a tenth of the shortest bond from their places in either grain.", "lattice_constants_A": [2.983, 2.983, 2.983], "energy_J_m2": 1.56, "excess_volume_A3_per_A2": 0.2, "repeat's_area_A2": 54.9, "the_boundary's_plane_is": "a glide plane", "disturbed_atoms_per_nm2": 32.8, "net_bonds_missing_per_nm2": 7.3, "shortest_distances_A": {"bicrystal": {"Al–Al": 2.67, "Al–Ru": 2.38, "Ru–Ru": 2.54}, "bulk": {"Al–Al": 2.98, "Al–Ru": 2.58, "Ru–Ru": 2.98}}}, "its_electrons": {"method": "r²SCAN", "percent_reflected_at_0.15_eV_below_the_Fermi_level_at_it_and_0.15_eV_above": [48, 47, 47], "least_and_most_Bader_charge_e": {"between_the_crystals": {"Al": [1.89, 2.12], "Ru": [-2.37, -1.36]}, "in_the_lower_crystal": {"Al": 2.12, "Ru": -2.12}}, "least_and_most_moment_muB": {"Al": [0.0, 0.0], "Ru": [-0.37, 0.36]}}, "structure": {"repeat_in_the_plane_A": [[4.2186, 0.0, 0.0], [0.0, 13.0027, 0.0]], "lower_crystal": {"fills_the_heights_below_A": 3.005, "vectors_A": [[4.2186, 0.0, 0.0], [0.0, 13.0027, 0.0], [-2.1093, 2.0531, 0.4839]], "atoms_A": [["Ru", 1.055, 1.54, 4.215], ["Al", 1.055, 3.251, 6.151]]}, "atoms_between_A": [["Al", 1.055, 3.942, 3.243], ["Ru", 1.055, 10.436, 3.234], ["Al", 3.164, 5.99, 3.731], ["Ru", 3.164, 12.491, 3.726], ["Al", 1.055, 8.035, 4.211], ["Ru", 1.055, 1.547, 4.208], ["Al", 3.164, 10.092, 4.688], ["Ru", 3.164, 3.598, 4.695], ["Al", 1.055, 12.142, 5.173], ["Ru", 1.055, 5.646, 5.198], ["Al", 3.164, 1.198, 5.658], ["Ru", 3.164, 7.701, 5.672], ["Al", 1.055, 3.263, 6.148], ["Ru", 1.055, 9.743, 6.146], ["Ru", 3.164, 11.786, 6.625], ["Al", 3.164, 5.305, 6.646], ["Ru", 1.055, 0.858, 7.084], ["Al", 1.055, 7.352, 7.133], ["Ru", 3.164, 2.932, 7.601], ["Al", 3.164, 9.415, 7.605], ["Al", 1.055, 11.449, 8.084], ["Ru", 1.055, 4.965, 8.141], ["Al", 3.164, 0.465, 8.51], ["Ru", 3.164, 6.982, 8.578], ["Al", 1.055, 2.605, 8.984], ["Ru", 1.055, 9.09, 9.053], ["Ru", 3.164, 11.129, 9.638], ["Al", 3.164, 4.675, 9.706], ["Ru", 1.055, 0.158, 9.946], ["Al", 1.055, 6.608, 10.072], ["Ru", 3.164, 2.263, 10.328], ["Al", 3.164, 8.735, 10.358], ["Al", 1.055, 11.038, 11.292], ["Al", 3.164, 12.882, 11.498], ["Ru", 1.055, 4.307, 11.498], ["Ru", 3.164, 6.442, 11.554], ["Al", 1.055, 1.886, 11.59], ["Ru", 1.055, 8.616, 11.73], ["Ru", 3.164, 2.115, 12.873], ["Al", 3.164, 8.387, 13.013], ["Ru", 1.055, 12.943, 13.049], ["Ru", 3.164, 10.808, 13.106], ["Al", 1.055, 6.381, 13.105], ["Al", 3.164, 4.537, 13.311], ["Al", 1.055, 2.233, 14.245], ["Ru", 1.055, 8.764, 14.276], ["Al", 3.164, 0.107, 14.532], ["Ru", 3.164, 6.66, 14.658], ["Al", 1.055, 11.177, 14.898], ["Ru", 1.055, 4.627, 14.965], ["Ru", 3.164, 2.589, 15.55], ["Al", 3.164, 9.107, 15.62], ["Ru", 1.055, 0.481, 16.026], ["Al", 1.055, 6.966, 16.093], ["Ru", 3.164, 11.466, 16.462], ["Al", 3.164, 4.947, 16.519], ["Al", 1.055, 2.914, 16.999], ["Ru", 1.055, 9.433, 17.003], ["Al", 3.164, 0.851, 17.471], ["Ru", 3.164, 7.359, 17.519], ["Al", 1.055, 11.806, 17.957], ["Ru", 1.055, 5.285, 17.978], ["Al", 3.164, 9.764, 18.455], ["Ru", 3.164, 3.241, 18.458], ["Al", 1.055, 7.7, 18.945], ["Ru", 1.055, 1.199, 18.932], ["Al", 3.164, 5.641, 19.43], ["Ru", 3.164, 12.147, 19.405], ["Al", 1.055, 3.591, 19.915], ["Ru", 1.055, 10.1, 19.908], ["Al", 3.164, 1.534, 20.393], ["Ru", 3.164, 8.048, 20.395], ["Al", 1.055, 12.491, 20.873], ["Ru", 1.055, 5.989, 20.878], ["Al", 3.164, 10.443, 21.361], ["Ru", 3.164, 3.935, 21.37]], "upper_crystal": {"fills_the_heights_above_A": 21.598, "vectors_A": [[-4.2186, 0.0, 0.0], [0.0, -13.0027, 0.0], [2.1093, -2.0531, 0.4839]], "atoms_A": [["Ru", 3.164, 11.463, 16.517], ["Al", 3.164, 9.752, 18.452]]}}, "notes_on_the_results": {"doubts": ["In r²SCAN: the program warned of uncompensated moments.", "In PBEsol and LDA: the program warned of lost moment.", "In the transmission's longer slab r²SCAN leaves a force of 0.11 eV/Å on a relaxed atom."]}, "run_times": ["r²SCAN relaxation between two leads, in our DFT code (132 atoms): 358 s on 32 vCPUs (AMD EPYC).", "r²SCAN transmission in our DFT code (200 atoms): 283 s on one H100.", "PBEsol transmission in our DFT code (200 atoms): 227 s on one H100.", "LDA transmission in our DFT code (200 atoms): 248 s on one H100."]}